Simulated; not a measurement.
{"formula": "ZrNiPdSn", "space_group": "F-43m", "property": "relaxed structure and formation energy", "method": {"name": "r²SCAN", "program": "dft", "known_error": "On alloys and other crystals with few anions or none in our tests, it missed measured formation enthalpies by 0.05 eV per atom and volumes by 1.5% on average. Its competing phases and elements may have used any of our builds. Put on one zero, their energies agreed within 0.13 meV per atom in nine of ten, but about one magnetic run in fifty ended in another state."}, "notes": ["A learned potential took the relaxation's first steps, and DFT finished it. No distortion of lower symmetry was looked for, except any that an order of spins or orbitals brings, so the crystal may be unstable against one.", "The values with spin–orbit coupling rest on a further run, with no atom moved. All the others leave it out.", "The hull is built from a list of measured and predicted phases of these elements, in the same method. Most of those were relaxed by a learned potential and then loosely by DFT, which in a few left the potential's cell as it was.", "In our tests the cohesive energies of 22 transition metals missed by 0.4 eV per atom on average, and a compound carries its elements' errors in proportion.", "The states at the Fermi level are averaged over about 0.1 eV.", "Our list of phases has no other structure of this formula, so none was compared.", "r²SCAN puts grey tin, the reference for Sn, about 0.1 eV per atom too far below white tin, the metal (against the real difference in Mehl et al., arXiv:2010.07168). So a metal's formation energy can be about 0.1 eV too high for each Sn atom, as our fit to measured intermetallics also finds, with a wide scatter. That changes its energy above the hull only where elemental Sn is a competing phase."], "values": {"formation_energy_eV_per_atom": -0.586, "energy_above_hull_meV_per_atom": 118, "cohesive_energy_eV_per_atom": 5.01, "band_gap_eV": 0.0, "states_at_fermi_level_per_eV_per_atom": 0.46, "unenhanced_sommerfeld_coefficient_mJ_per_K2_per_mol_of_atoms": 1.08, "density_g_per_cm3": 9.3, "volume_Å3_per_atom": 16.74, "magnetic_order": "none", "formation_energy_with_spin_orbit_eV_per_atom": -0.584, "band_gap_with_spin_orbit_eV": 0.0, "states_at_fermi_level_with_spin_orbit_per_eV_per_atom": 0.46, "dimensions_of_bonding": 3, "is_polar": false, "nearest_neighbours_Å": {"Ni–Sn": 2.79, "Zr–Ni": 2.79, "Zr–Pd": 2.79}, "neighbours": {"Zr": "4 Ni at 2.79 Å, 4 Pd at 2.79 Å and 6 Sn at 3.22 Å", "Ni": "4 Sn at 2.79 Å, 4 Zr at 2.79 Å and 6 Pd at 3.22 Å", "Pd": "4 Zr at 2.79 Å, 4 Sn at 2.79 Å and 6 Ni at 3.22 Å", "Sn": "4 Ni at 2.79 Å, 4 Pd at 2.79 Å and 6 Zr at 3.22 Å"}, "lowest_mixture_of_other_formulas": [{"formula": "ZrNiSn", "space_group": "F-43m", "share_of_atoms": 0.583, "formation_energy_eV_per_atom": -0.754, "structure_is_from": "the Materials Project"}, {"formula": "Pd2Sn", "space_group": "Pnma", "share_of_atoms": 0.167, "formation_energy_eV_per_atom": -0.528, "structure_is_from": "the Materials Project"}, {"formula": "ZrPd3", "space_group": "P6_3/mmc", "share_of_atoms": 0.167, "formation_energy_eV_per_atom": -0.847, "structure_is_from": "the Materials Project"}, {"formula": "ZrNi4Pd", "space_group": "F-43m", "share_of_atoms": 0.083, "formation_energy_eV_per_atom": -0.423, "structure_is_from": "OQMD"}], "energy_above_that_mixture_meV_per_atom": 118}, "structure": {"cell": {"a": 6.445}, "sites": [["Zr", "4a", 0, 0, 0], ["Ni", "4c", 0.25, 0.25, 0.25], ["Pd", "4d", 0.75, 0.75, 0.75], ["Sn", "4b", 0.5, 0.5, 0.5]], "relaxed_in": "r²SCAN", "before_relaxation": {"source": "a calculated one from the Alexandria database", "space_group": "F-43m", "cell": {"a": 6.503}, "sites": [["Zr", "4a", 0, 0, 0], ["Ni", "4c", 0.25, 0.25, 0.25], ["Pd", "4d", 0.75, 0.75, 0.75], ["Sn", "4b", 0.5, 0.5, 0.5]]}}, "notes_on_the_results": {"notes": ["The formation energy is relative to ω-Zr (lower in r²SCAN than its usual form), ferromagnetic fcc Ni, fcc Pd (ferromagnetic in r²SCAN, unlike the real metal; the moments lower that metal by about 10 meV per Pd atom) and grey Sn.", "No lower state came from starting with parallel or opposed spins."]}, "run_times": {"relaxation_and_ground_state": ["The learned potential PET-OMat, first guess at the structure, which DFT may not use (4 atoms): 13 s on 4 vCPUs (AMD EPYC).", "r²SCAN single point, 7 runs: from 4 s (4 atoms, 8×8×8 k-mesh, light settings) to 21 s (8 atoms, 256 k-points, spin-polarised, light settings) on 4 vCPUs (Intel Xeon), summing to 73 s.", "r²SCAN relaxation, 2 runs (4 atoms, 4 steps): 7 s (8×8×8 k-mesh) and 20 s (15×15×15 k-mesh) on 4 vCPUs (Intel Xeon).", "r²SCAN single point with band energies (4 atoms, 9×9×9 k-mesh, bands at 132 k-points): 14 s on 4 vCPUs (Intel Xeon).", "r²SCAN single point with density of states (4 atoms, 13×13×13 k-mesh): 17 s on 4 vCPUs (Intel Xeon).", "r²SCAN+SOC single point with density of states (4 atoms, 13×13×13 k-mesh): 9 s on 16 vCPUs (AMD EPYC).", "Together these used 12 vCPU-minutes."]}}